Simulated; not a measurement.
{"formula": "Si2SeS3", "space_group": "Cm", "property": "point defect", "of": {"defect": "Se on S's site", "site": ["S", "2a", 0.6164, 0, 0.3186]}, "method": {"name": "r²SCAN+rVV10 supercell at one k-point, searched from several starting structures in PBEsol, corrected for its size, and set against HSE06's band edges", "program": "VASP 6.6.1, with our DFT code for the band edges and the permittivity, and pydefect 0.10.1 for the correction", "known_error": "This sort of defect wasn't checked systematically, but donors' levels deeper than 0.1 eV were 0.4 eV from measured ones on average, and anion vacancies' 0.6 eV, and localised holes were up to 0.8 eV too deep; formation energies were 0.5 eV off for Schottky and Frenkel pairs, nearly all in halides, and a like calculation of neutral oxygen vacancies was 0.8 eV off."}, "notes": ["Charges from +2 to −2 were calculated, in a supercell of 48 atoms whose images lie 11.2 Å apart. There, at one mean-value k-point, away from Γ, VASP relaxed 16 defect structures with PBEsol, and then, with r²SCAN+rVV10, the best at each charge that the defect held. A relaxation stops, often at its first step in the second functional, once it is predicted to gain under 4 meV more in the first or 8 meV in the second, and that gain is counted. One that runs out of steps may have up to 50 meV left. The size correction (after Kumagai and Oba) uses a static permittivity of 3.7 to 8.0 by axis. Of three sites it is on the one that is lowest at a charge of 0, by 0.01 and 0.02 eV in PBEsol. Its other charges were started only there, and on another site its levels may differ.", "An electron that might trap itself beside it wasn't sought. Only the nearest neighbours are listed, so longer bonds may be left out. HSE06 often makes so wide a gap too narrow, by a few tenths of an eV or, in the widest, by over 2 eV, so levels may lie further from one edge or both than is given, and one just inside the true gap may be missed. The edges' error also passes into the formation energies of charged states, and of those with a shallow or localised carrier.", "The remaining notes are on the crystal's structure and ground state.", "The gap in r²SCAN+rVV10 is typically 20 to 30% too narrow, by our tests."], "caution": "Some of these results are doubtful; see the notes after them.", "structure": {"cell": {"a": 11.173, "b": 5.597, "c": 5.618, "beta": 119.97}, "sites": [["Si", "4b", 0, 0.2472, 0], ["Se", "2a", 0.3722, 0, 0.6461], ["S", "2a", 0.1181, 0, 0.9115], ["S", "2a", 0.6164, 0, 0.3186], ["S", "2a", 0.8865, 0, 0.1012]], "relaxed_in": "r²SCAN+rVV10", "starting_structure": "a calculated one from the Open Quantum Materials Database"}, "values": {"host_band_gap_eV": 3.49, "stable_charges": [1, 0], "transition_levels": [{"charges": "+1/0", "above_valence_band_eV": 0.19, "below_conduction_band_eV": 3.3, "kind": "hole localised at the defect"}], "formation_energy_with_fermi_level_at_valence_band_top_eV": {"+1": -0.17, "0": 0.02}, "formation_energy_with_fermi_level_in_mid_gap_eV": 0.02, "growth_for_these_energies": {"favours_the_defect": "most", "chemical_potentials_from_elements_at_0_K_eV": {"Se": 0.0, "S": -0.37}, "in_equilibrium_with": ["the phases into which the crystal would decompose, in its place", "solid SiS₂ from the Materials Project", "solid SiSe₂ (structure by analogy)"]}, "unpaired_electrons": {"+1": 1, "0": 0}, "capture_of_a_carrier": {"charge_before": 1, "captures": "electron", "zero_phonon_line_eV": 3.3, "relaxation_energy_eV": 0.54, "mean_phonon_energy_meV": 39, "huang_rhys_factor": null, "classical_barrier_to_nonradiative_capture_eV": 3.55, "emission_peak_if_radiative_eV": 2.76, "emission_width_at_300_K_eV": 0.43}}, "ground_state": {"method": "r²SCAN+rVV10", "program": "our DFT code", "energy_above_hull_meV_per_atom": 13, "magnetic_order": "none"}, "notes_on_the_results": {"notes": ["Aligned by the mean electrostatic potential, HSE06's valence-band top lies 0.41 eV below r²SCAN+rVV10's, and its conduction-band bottom 0.29 eV above r²SCAN+rVV10's, whose gap is 2.79 eV with the supercell's settings. Unless it is said below, a deep level stays put while those edges move, so its depth changes by that edge's shift.", "At the level (+1/0) the hole is localised on a pair of Se that were 3.97 Å apart. Its energy is taken from the orbital that it empties, in the distorted cell with that orbital filled, since r²SCAN would spread it out, and moves with the valence-band top from r²SCAN to HSE06.", "At a charge of 0, it has 2 Si at 2.28 Å, where S had 2 Si at 2.14 Å. At a charge of +1 the defect has the localised hole. It is shared by two Se, which close from 3.97 to 3.25 Å and hold 38% of its orbital each.", "These energies put the crystal 13 meV per atom above its competing phases of other formulas, which is within the functional's error, so it is taken as level with them, which narrows the chemical potentials' range or fixes them.", "At a charge of +1 the defect can capture an electron from the conduction-band bottom, which frees 3.30 eV. The atoms then move, by 7.1 amu^½ Å in mass-weighted distance, and give 0.54 eV to phonons, so the emission peaks at 2.76 eV. Of that relaxation, 0.08 eV is the correction for the cell's size, mostly for the ions' polarisation beyond it. The motion and its forces are only those within the cell. By the forces that set off that motion, the phonons' mean energy is 39 meV, and so the Huang–Rhys factor is 14. That makes the band 0.34 eV wide at half its height in the cold, and 0.43 eV at 300 K. The two states' parabolas cross 3.5 eV up, which is the classical barrier to capture without light. Any error in HSE06's gap passes into these energies. Stiff modes rule the phonons' mean energy, and far softer ones the atoms' motion, so that Huang–Rhys factor can't be trusted. In our tests in GaN, this method's emission peaks were 0.15 to 0.9 eV too low.", "With the Fermi level less than 0.17 eV above the valence-band top its energy is below zero, so it would form until it had pushed the Fermi level back."]}, "run_times": {"this_property": ["Our DFT code, r²SCAN single point, 2 runs (6 atoms): 8 s (4×4×4 k-mesh) and 14 s (245 k-points) on 4 vCPUs (AMD EPYC).", "Our DFT code, r²SCAN single point with band energies, 4 runs (6 atoms): from 8 s (4×4×4 k-mesh, bands at 10 k-points) to 18 s (4×4×4 k-mesh, bands at 132 k-points) on 4 vCPUs (AMD EPYC), summing to 46 s.", "Our DFT code, HSE06 single point with band energies (6 atoms, 4×4×4 k-mesh, bands at 2 k-points): 34 s on 16 vCPUs (AMD EPYC).", "Our DFT code, r²SCAN DFPT Γ-point phonons, permittivity and Born charges with their ground state (6 atoms, 4×4×4 k-mesh, further k-points of its own for the field's response): 16 s on 16 vCPUs (AMD EPYC).", "pydefect, finite-size charge corrections, 17 runs: 2 to 5 s each on 4 vCPUs, summing to 40 s.", "Its runs, timed or not, include those on the perfect crystal, and any on an element, but not those behind its hull of competing phases."]}}